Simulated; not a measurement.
{"formula": "Al5O8", "space_group": "P6_3mc", "property": "phonon spectrum", "method": {"name": "harmonic phonons by finite displacements in r²SCAN", "program": "The DFT code for the forces and phonopy 4.13 for the interpolation, with our own scripts for the force constants and sums", "known_error": "In our tests on crystals that r²SCAN makes magnetic metals, the highest optical frequency at Γ, without any longitudinal shift, was typically 4% from the measured one and at worst 19% (12 crystals), but it gave a stable ferromagnet (hcp Co) a large imaginary mode in two programs."}, "notes": ["The force constants are from frozen waves at 4 distinct wavevectors, on a superlattice that is at least 11 Å across.", "The electrons are smeared by 0.15 eV, which weakens any anomaly that comes from the Fermi surface.", "The sums over the modes are given whether or not the crystal survives to each temperature, and leave out anharmonicity, thermal expansion, the electrons' part and the spins' part.", "The k-points can move a metal's low modes far: in our tests a denser mesh raised one by half in one metal, and made a large imaginary one real in another.", "The spectrum is that of this magnetic state, and weak moments that the real metal lacks could hide an instability.", "An instability that the Fermi surface causes between the calculated wavevectors could be missed, as could a weak one to a uniform strain.", "The Debye temperature is that of a Debye spectrum with the same mean frequency, and can lie far from the usual one, which rests on the sound waves.", "The dispersion's lines are in the reciprocal axes of the conventional cell, and run from Γ up to the wave that doubles the primitive cell. A point with * is interpolated, which is least sure for the lowest branches, and can make a real mode imaginary.", "The remaining notes are on the crystal's structure and ground state.", "r²SCAN can give a metal moments that are too large, or that the real one lacks, and can choose the wrong order."], "caution": "Some of these results are doubtful; see the notes after them.", "values": {"has_imaginary_modes": false, "highest_frequency_cm-1": 854, "optical_frequencies_at_gamma_cm-1": [140, 140, 221, 221, 232, 232, 247, 252, 254, 265, 265, 291, 291, 296, 314, 314, 316, 316, 323, 343, 343, 346, 346, 368, 387, 390, 399, 399, 416, 422, 427, 427, 431, 431, 449, 449, 456, 471, 471, 488, 488, 490, 493, 511, 523, 523, 539, 539, 539, 563, 575, 595, 595, 610, 610, 619, 619, 620, 620, 637, 673, 685, 685, 690, 690, 709, 726, 726, 732, 732, 738, 749, 758, 796, 832], "frequencies_at_zone_boundary_cm-1": {"A": [85, 85, 85, 85, 160, 160, 235, 235, 235, 235, 250, 250, 276, 276, 276, 276, 314, 314, 314, 314, 339, 339, 346, 346, 346, 346, 362, 362, 400, 400, 414, 414, 414, 414, 438, 438, 438, 438, 438, 438, 474, 474, 474, 474, 502, 502, 520, 520, 534, 534, 534, 534, 566, 566, 601, 601, 601, 601, 623, 623, 623, 623, 656, 656, 687, 687, 687, 687, 723, 723, 729, 729, 729, 729, 753, 753, 813, 813], "M": [148, 171, 179, 187, 207, 210, 230, 232, 246, 248, 270, 276, 289, 290, 295, 296, 297, 297, 307, 312, 315, 333, 336, 340, 350, 360, 373, 377, 393, 399, 401, 416, 423, 429, 432, 446, 458, 463, 467, 468, 476, 477, 482, 484, 491, 507, 516, 518, 524, 525, 527, 528, 541, 544, 554, 558, 568, 588, 614, 614, 615, 634, 644, 649, 679, 681, 686, 689, 701, 713, 719, 724, 728, 734, 746, 762, 838, 854], "L": [165, 165, 186, 186, 209, 209, 217, 217, 254, 254, 271, 271, 271, 271, 296, 296, 297, 297, 312, 312, 329, 329, 349, 349, 357, 357, 377, 377, 403, 403, 408, 408, 434, 434, 439, 439, 455, 455, 467, 467, 471, 471, 478, 478, 498, 498, 502, 502, 524, 524, 539, 539, 546, 546, 558, 558, 577, 577, 614, 614, 623, 623, 646, 646, 683, 683, 687, 687, 704, 704, 722, 722, 726, 726, 760, 760, 845, 845]}, "dispersion_cm-1": {"(ζ, 0, 0)": {"ζ = 0": [0, 0, 0, 140, 140, 221, 221, 232, 232, 247, 252, 254, 265, 265, 291, 291, 296, 314, 314, 316, 316, 323, 343, 343, 347, 347, 368, 387, 390, 399, 399, 416, 422, 427, 427, 431, 431, 449, 449, 456, 471, 471, 488, 488, 490, 493, 511, 523, 523, 539, 539, 539, 563, 575, 595, 595, 610, 610, 619, 619, 620, 620, 637, 673, 685, 685, 690, 690, 709, 726, 726, 732, 732, 738, 749, 758, 796, 832], "ζ = 1/4*": [78, 101, 165, 170, 197, 213, 225, 236, 238, 242, 245, 262, 262, 281, 294, 295, 300, 307, 309, 310, 316, 325, 326, 341, 359, 368, 373, 379, 394, 407, 410, 414, 418, 423, 427, 437, 448, 453, 458, 459, 461, 480, 485, 486, 497, 506, 507, 514, 523, 528, 536, 540, 542, 558, 582, 583, 598, 603, 612, 614, 616, 616, 647, 657, 681, 683, 685, 690, 704, 717, 725, 731, 731, 741, 748, 758, 816, 844], "ζ = 1/2": [148, 171, 179, 187, 207, 210, 230, 232, 246, 248, 270, 276, 289, 290, 295, 296, 297, 297, 307, 312, 315, 333, 336, 340, 350, 360, 373, 377, 393, 399, 401, 416, 423, 429, 432, 446, 458, 463, 467, 468, 476, 477, 482, 484, 491, 507, 516, 518, 524, 525, 527, 528, 541, 544, 554, 558, 568, 588, 614, 614, 615, 634, 644, 649, 679, 681, 686, 689, 701, 713, 719, 724, 728, 734, 746, 762, 838, 854]}, "(ζ, ζ, 0)": {"ζ = 0": [0, 0, 0, 140, 140, 221, 221, 232, 232, 247, 252, 254, 265, 265, 291, 291, 296, 314, 314, 316, 316, 323, 343, 343, 347, 347, 368, 387, 390, 399, 399, 416, 422, 427, 427, 431, 431, 449, 449, 456, 471, 471, 488, 488, 490, 493, 511, 523, 523, 539, 539, 539, 563, 575, 595, 595, 610, 610, 619, 619, 620, 620, 637, 673, 685, 685, 690, 690, 709, 726, 726, 732, 732, 738, 749, 758, 796, 832], "ζ = 1/3*": [164, 164, 192, 219, 219, 223, 223, 251, 251, 266, 266, 266, 270, 279, 279, 297, 306, 315, 315, 320, 322, 322, 326, 326, 352, 352, 375, 388, 388, 396, 396, 401, 423, 437, 437, 457, 457, 461, 470, 471, 475, 475, 494, 494, 494, 497, 517, 517, 517, 520, 520, 526, 543, 543, 548, 564, 564, 578, 608, 620, 633, 633, 635, 635, 682, 682, 690, 697, 704, 704, 708, 714, 738, 738, 752, 752, 849, 849], "ζ = 1/2": [148, 171, 179, 187, 207, 210, 230, 232, 246, 248, 270, 276, 289, 290, 295, 296, 297, 297, 307, 312, 315, 333, 336, 340, 350, 360, 373, 377, 393, 399, 401, 416, 423, 429, 432, 446, 458, 463, 467, 468, 476, 477, 482, 484, 491, 507, 516, 518, 524, 525, 527, 528, 541, 544, 554, 558, 568, 588, 614, 614, 615, 634, 644, 649, 679, 681, 686, 689, 701, 713, 719, 724, 728, 734, 746, 762, 838, 854]}, "(0, 0, ζ)": {"ζ = 0": [0, 0, 0, 140, 140, 221, 221, 232, 232, 247, 252, 254, 265, 265, 291, 291, 296, 314, 314, 316, 316, 323, 343, 343, 347, 347, 368, 387, 390, 399, 399, 416, 422, 427, 427, 431, 431, 449, 449, 456, 471, 471, 488, 488, 490, 493, 511, 523, 523, 539, 539, 539, 563, 575, 595, 595, 610, 610, 619, 619, 620, 620, 637, 673, 685, 685, 690, 690, 709, 726, 726, 732, 732, 738, 749, 758, 796, 832], "ζ = 1/4*": [43, 43, 83, 122, 122, 222, 229, 229, 234, 234, 248, 251, 267, 267, 286, 286, 314, 314, 314, 314, 320, 328, 344, 344, 347, 347, 361, 383, 391, 403, 403, 411, 425, 425, 426, 433, 433, 445, 445, 451, 468, 468, 485, 485, 494, 502, 508, 528, 528, 535, 537, 537, 561, 573, 596, 596, 607, 607, 621, 621, 621, 621, 643, 668, 686, 686, 689, 689, 711, 727, 727, 731, 731, 734, 752, 756, 801, 826], "ζ = 1/2": [85, 85, 85, 85, 160, 160, 235, 235, 235, 235, 250, 250, 276, 276, 276, 276, 314, 314, 314, 314, 339, 339, 346, 346, 346, 346, 362, 362, 400, 400, 414, 414, 414, 414, 438, 438, 438, 438, 438, 438, 474, 474, 474, 474, 502, 502, 520, 520, 534, 534, 534, 534, 566, 566, 601, 601, 601, 601, 623, 623, 623, 623, 656, 656, 687, 687, 687, 687, 723, 723, 729, 729, 729, 729, 753, 753, 813, 813]}}, "density_of_states": {"bin_width_cm-1": 50, "percent_of_modes": [0, 0, 2, 3, 7, 9, 10, 6, 10, 10, 11, 6, 7, 6, 8, 2, 2, 0]}, "mean_frequency_cm-1": 465, "mean_frequency_by_element_cm-1": {"Al": 398, "O": 508}, "debye_temperature_of_the_mean_frequency_K": 893, "widest_gap_cm-1": 34, "branch_groups": [{"branches": 64, "range_cm-1": [0, 673], "kinetic_energy_percent": {"O": 58, "Al": 42}}, {"branches": 12, "range_cm-1": [679, 762], "kinetic_energy_percent": {"O": 80, "Al": 20}}, {"branches": 2, "range_cm-1": [796, 854], "kinetic_energy_percent": {"O": 77, "Al": 23}}], "zero_point_energy_meV_per_atom": 86.6, "vibrational_free_energy_meV_per_atom": {"50 K": 87, "100 K": 86, "200 K": 82, "298 K": 73, "600 K": 13, "1000 K": -121}, "vibrational_entropy_J_per_K_mol_atoms": {"50 K": 0.2, "100 K": 1.4, "200 K": 6.3, "298 K": 11.9, "600 K": 25.8, "1000 K": 37.6}, "isochoric_heat_capacity_J_per_K_mol_atoms": {"50 K": 0.6, "100 K": 3.6, "200 K": 11.4, "298 K": 16.6, "600 K": 22.3, "1000 K": 23.9}, "isochoric_specific_heat_at_298_K_J_per_g_K": 0.819, "mean_on_site_force_constant_N_per_m": {"Al": 296, "O": 271}, "rms_displacement_along_one_axis_at_298_K_Å": {"Al": 0.061, "O": 0.064}, "rms_displacement_along_one_axis_at_0_K_Å": {"Al": 0.044, "O": 0.05}, "rms_displacement_by_axis_at_298_K_Å": {"Al": {"c": 0.066, "perpendicular to c": 0.059}, "O": {"c": 0.066, "perpendicular to c": 0.063}}}, "structure": {"cell": {"a": 5.541, "c": 8.939}, "sites": [["Al", "2b", "1/3", "2/3", 0], ["Al", "2b", "1/3", "2/3", 0.4127], ["Al", "6c", 0.1617, 0.8383, 0.688], ["O", "2a", 0, 0, 0.087], ["O", "2b", "1/3", "2/3", 0.7978], ["O", "6c", 0.1714, 0.8286, 0.2995], ["O", "6c", 0.4876, 0.5124, 0.5585]], "relaxed_in": "r²SCAN", "starting_structure": "a calculated one from the Alexandria database"}, "ground_state": {"method": "r²SCAN", "program": "dft", "energy_above_hull_meV_per_atom": 111, "magnetic_order": "ferromagnetic", "kind_of_order_is_decided_in_this_method": false}, "notes_on_the_results": {"notes": ["The zone's boundary is listed only where a wave doubles the cell. The softest mode there has 53% of its kinetic energy on Al and 47% on O, and moves the atoms mostly perpendicular to c.", "It's calculated as a metal, without LO–TO splitting, so if the real crystal has a gap, the top of each band of modes may be too low.", "The forces are those of its calculated ferromagnetic order at 0 K.", "The remaining notes are on the crystal's structure and ground state.", "The magnetic order is undecided, since the lowest states are too close to rank with confidence.", "The ground state's Fermi level lies about 0.3 eV below a gap of about 5.9 eV, with 2 holes between them for every 26 atoms. The crystal's carriers and moments are those of holes in its anions' p bands. A functional without exact exchange spreads such holes too far, and so can a hybrid on the same symmetric structure. A real crystal would probably trap them, on single anions or in bonds between two, and not be a magnetic metal."]}, "run_times": {"this_property": ["r²SCAN single point, 39 runs (spin-polarised): from 21 s (26 atoms, 288 k-points) to 2.2 min (52 atoms, 144 k-points) on 16 vCPUs (AMD EPYC), summing to 57 min.", "r²SCAN single point, 38 runs (spin-polarised): from 38 s (26 atoms, 288 k-points) to 2.3 min (52 atoms, 144 k-points) on 16 vCPUs (AMD EPYC), summing to 60 min.", "phonopy, phonon spectrum and thermal properties from given force constants (26 atoms): 2 s on 4 vCPUs (Intel Xeon).", "phonopy, phonon density of states from given force constants (26 atoms): 2 s on 4 vCPUs (Intel Xeon).", "phonopy, phonon dispersion from given force constants (26 atoms): 1 s on 4 vCPUs (Intel Xeon).", "Together these used 31 vCPU-hours."]}}